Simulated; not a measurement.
{"formula": "ZrCoSb", "space_group": "F-43m", "property": "band gap under pressure", "method": {"name": "r²SCAN, from cells of slightly less and more volume with the shape and atoms relaxed, at 0 K", "program": "dft", "known_error": "In our tests of r²SCAN on nine mostly stiff crystals without moments, the gap's dE/d ln V was on average 1.0 eV from the measured one and its dE/dP 7 meV per GPa, though a soft crystal's error per GPa can be many times that."}, "notes": ["The slopes leave out spin–orbit coupling, which can change them.", "The remaining notes are on the crystal's structure and ground state.", "The gap in r²SCAN is typically 20 to 30% too narrow, by our tests."], "caution": "Some of these results are doubtful; see the notes after them.", "values": {"gap_slope_with_pressure_meV_per_GPa": 5.1, "gap_slope_with_log_volume_eV": -0.75, "least_direct_gap_slope_with_log_volume_eV": -2.11, "hydrostatic_bulk_modulus_GPa": 146}, "structure": {"cell": {"a": 6.065}, "sites": [["Zr", "4a", 0, 0, 0], ["Co", "4c", 0.25, 0.25, 0.25], ["Sb", "4b", 0.5, 0.5, 0.5]], "relaxed_in": "r²SCAN", "starting_structure": "a calculated one from the Open Quantum Materials Database"}, "measured": ["The measured bulk modulus is 135 GPa (quoted by Silpawilawan, thesis, 2020).", "Crystals usually soften as they warm, so a modulus that is measured at room temperature tends to lie below the true one at 0 K."], "ground_state": {"method": "r²SCAN", "program": "dft", "energy_above_hull_meV_per_atom": 0, "band_gap_eV": 1.22, "band_gap_with_spin_orbit_eV": 1.22, "magnetic_order": "none"}, "notes_on_the_results": {"notes": ["With 2% less and more volume (steps of 0.02 in ln V), and the shape and atoms relaxed, the pressure changes by +3.05 and −2.79 GPa, which is a bulk modulus of 146 GPa.", "The r²SCAN gap changes by +15 meV when squeezed and by −15 meV when stretched, so dE/d ln V is −0.75 eV and dE/dP is 5.1 meV per GPa.", "The least direct gap changes by +39 meV when squeezed and by −45 meV when stretched, so its dE/d ln V is −2.11 eV and its dE/dP is 14.4 meV per GPa.", "A slope of under 1 eV in the volume is within the method's error, so even its sign is unsure."]}, "run_times": {"this_property": ["r²SCAN relaxation in a fixed cell, 3 runs (3 atoms, 9×9×9 k-mesh, 1 step): 6 to 9 s each on 4 vCPUs (AMD EPYC), summing to 22 s.", "r²SCAN single point with band energies, 3 runs (3 atoms, 6×6×6 k-mesh, bands at 35 k-points): 5 to 6 s each on 4 vCPUs (AMD EPYC), summing to 17 s.", "Together these used 2.6 vCPU-minutes."]}}